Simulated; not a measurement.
{"formula": "YMgInGe2", "space_group": "P3m1", "property": "electric field gradients and quadrupole couplings", "method": {"name": "r²SCAN", "program": "dft", "known_error": "In our tests on 74 crystals, 83 quadrupole couplings of various elements lay typically 10% from the measured ones, and within 25% four times in five, though small ones can be far off."}, "notes": ["The gradients are for atoms at rest. Vzz is the tensor's principal value of largest size. A coupling is the size of eQVzz/h, for the isotope's tabulated quadrupole moment Q (Stone, IAEA, INDC(NDS)-0833, 2021). A site's number counts its element's sites in the structure's order.", "Spin–orbit coupling is left out, which can move the gradients at and beside In. In our tests it moved some heavy elements' by next to nothing, and Bi's in Bi₂Se₃ by over half."], "caution": "Some of these results are doubtful; see the notes after them.", "values": {"sites": {"Y": {"Vzz_1e21_V_per_m2": 0.58, "asymmetry": 0.0}, "Mg": {"Vzz_1e21_V_per_m2": 0.62, "asymmetry": 0.0, "isotope": "25Mg", "quadrupole_coupling_size_MHz": 3.0, "highest_NQR_line_MHz": 0.901}, "In": {"Vzz_1e21_V_per_m2": -1.5, "asymmetry": 0.0, "Vzz_axis": "along c (towards a neighbouring Ge)", "isotope": "115In", "quadrupole_coupling_size_MHz": 28.0, "highest_NQR_line_MHz": 4.67}, "Ge1": {"Vzz_1e21_V_per_m2": -3.04, "asymmetry": 0.0, "isotope": "73Ge", "quadrupole_coupling_size_MHz": 14.4, "highest_NQR_line_MHz": 2.4}, "Ge2": {"Vzz_1e21_V_per_m2": 11.2, "asymmetry": 0.0, "isotope": "73Ge", "quadrupole_coupling_size_MHz": 52.9, "highest_NQR_line_MHz": 8.82}}}, "structure": {"cell": {"a": 4.373, "c": 7.048}, "sites": [["Y", "1a", 0, 0, 0], ["Mg", "1b", "1/3", "2/3", 0.3481], ["In", "1c", "2/3", "1/3", 0.6197], ["Ge", "1b", "1/3", "2/3", 0.7635], ["Ge", "1c", "2/3", "1/3", 0.2262]], "relaxed_in": "r²SCAN", "starting_structure": "a guess, made by putting other elements into another crystal's structure, and relaxing or resizing it with learned potentials"}, "ground_state": {"method": "r²SCAN", "program": "dft", "energy_above_hull_meV_per_atom": 0, "magnetic_order": "none"}, "notes_on_the_results": {"notes": ["By Löwdin's projections, In's p orbital along the axis of Vzz holds 0.72 electrons, and the two across it 0.67 each on average. These counts move charge from anions to cations, so they compare only between sites with like neighbours, and to about 0.03 electron. In our tests an imbalance of under 0.2 electron followed the gradient poorly.", "At Y, Mg, Ge1 and Ge2, a coarser mesh of k-points may change the gradient by up to a quarter, or by 0.04 × 10²¹ V/m² where it is small."]}, "run_times": {"this_property": ["r²SCAN single point with electric field gradients (5 atoms, 3,600 k-points): 18 s on 16 vCPUs (AMD EPYC).", "r²SCAN single point with electric field gradients (5 atoms, 1,944 k-points): 30 s on 4 vCPUs (AMD EPYC).", "r²SCAN single point (5 atoms, 847 k-points): 18 s on 4 vCPUs (AMD EPYC).", "Together these used 8.0 vCPU-minutes."]}}